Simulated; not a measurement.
{"formula": "Zn", "space_group": "P6_3/mmc", "property": "relaxed structure and ground state", "method": {"name": "SCAN", "program": "VASP 6.6.1", "in_general": "The crystal is relaxed with density functional theory in VASP, a plane-wave PAW code, using SCAN, a meta-GGA functional, with spin. DFT starts from a learned potential's guess (PET-MAD or PET-OMat) where that lies near the starting structure, and from the starting structure too where the guess goes far. A few collinear magnetic orders are tried wherever a moment survives, and the relaxation keeps the starting symmetry unless such an order lowers it. All this is at 0 K, for perfectly ordered crystals, without zero-point energy, spin–orbit coupling, a Hubbard U or long-range dispersion forces. VASP gives the energies, forces and stresses, and our own optimiser moves the atoms and the cell, with the stress corrected for the finite cutoff."}, "structure": {"cell": {"a": 2.575, "c": 4.952}, "sites": [["Zn", "2c", "1/3", "2/3", 0.25]], "relaxed_in": "SCAN", "starting_structure": "a measured one from the Crystallography Open Database", "before_relaxation": {"space_group": "P6_3/mmc", "cell": {"a": 2.665, "c": 4.947}, "sites": [["Zn", "2c", "1/3", "2/3", 0.25]]}}, "values": {"volume_Å3_per_atom": 14.22, "density_g_per_cm3": 7.64, "formation_energy_eV_per_atom": -0.002, "band_gap_eV": 0.0, "magnetic_order": "none"}, "measured": ["Measured at an unlisted temperature: a = 2.665 Å and c = 4.947 Å (Wyckoff, Crystal Structures, volume 1, 1963; COD 9008522). The relaxed volume is 6.5% smaller."], "notes_on_the_results": {"notes": ["Relaxed Zn: space group P6_3/mmc, 2 atoms in the primitive cell, 14.22 Å³ per atom, 7.64 g/cm³", "Neighbours: Zn has 12 Zn (6 at 2.58 and 6 at 2.89 Å) [anticuboctahedron].", "DFT ends in this structure both from the starting structure and from a learned potential's guess.", "Formation energy: −0.002 eV per atom, from hcp Zn (space group P6_3/mmc).", "Magnetism: no moments. No lower state came from starting with parallel spins.", "Band gap (SCAN): none, so it is a metal. The density of states at the Fermi level, averaged over about 0.1 eV, is 0.20 per eV per atom."]}, "run_times": {"this_calculation": ["VASP, SCAN single point, 6 runs (2 atoms, light settings): from 29 s (1,800 k-points) to 62 s (1,764 k-points, spin-polarised) on 4 vCPUs (AMD EPYC), summing to 4.3 min.", "The learned potential PET-OMat, finite-difference Hessian to precondition DFT's relaxation, 7 runs (2 atoms): 8 to 12 s each on 4 vCPUs, summing to 67 s.", "VASP, SCAN relaxation, 5 runs (2 atoms): from 4.5 min (726 k-points, 7 steps) to 10 min (2,048 k-points, 10 steps) on 4 vCPUs (AMD EPYC), summing to 35 min.", "VASP, SCAN relaxation, 2 runs (2 atoms): 2.4 min (4,851 k-points, 4 steps) and 12 min (5,200 k-points, 15 steps) on 16 vCPUs (Intel Xeon).", "VASP, SCAN single point with band energies (2 atoms, 1,800 k-points, bands at 282 k-points): 2.3 min on 4 vCPUs (AMD EPYC).", "Together these used 6.7 vCPU-hours."]}}